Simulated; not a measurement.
{"formula": "KTiCl3", "space_group": "P1", "property": "surface energy and band edges", "of": {"face": "(0 1 0)", "terminations": ["Cl, with Cl at 0.38 Å and Cl at 1.53 Å beneath it as cut", "Cl, with Cl at 0.08 Å and K2Ti2Cl2 at 1.77 Å beneath it as cut"]}, "method": {"name": "r²SCAN+U+rVV10 (U = 1.4 eV on Ti) on a slab", "program": "dft"}, "notes": ["The cut isn't flat, but goes round some atoms.", "The cut breaks 14.6 K–Cl (3.16 to 3.69 Å) bonds per nm², for the two new faces together.", "The slab's two sides differ, so its energy and stress are their means, and any pair of numbers is in the order of the terminations.", "The slab is bare and stoichiometric. A learned potential (PET-OMat) chose its cut and starting positions, from which r²SCAN+U+rVV10 relaxed it, with its middle held.", "The remaining notes are on the crystal's structure and ground state.", "In our tests on five chlorides and bromides, the gap in r²SCAN with a U was up to 1.5 eV too narrow.", "r²SCAN+U+rVV10 can choose the wrong magnetic order, or give one to a crystal that really has none.", "With a U, an order of the d orbitals can distort a crystal far more than it really does."], "caution": "Some of these results are doubtful; see the notes after them.", "structure": {"cell": {"a": 6.321, "b": 11.806, "c": 11.939, "alpha": 60.59, "beta": 89.99, "gamma": 89.98}, "sites": [["K", "1a", 0, 0, 0], ["K", "1a", 0.0004, 0.3388, 0.3195], ["K", "1a", 0.0103, 0.6608, 0.6597], ["K", "1a", 0.4973, 0.3238, 0.6746], ["K", "1a", 0.4965, 0.6643, 0.9899], ["K", "1a", 0.5065, 0.0061, 0.3323], ["Ti", "1a", 0.1582, 0.3316, 0.9967], ["Ti", "1a", 0.3642, 0.9998, 0.6623], ["Ti", "1a", 0.3716, 0.6654, 0.3292], ["Ti", "1a", 0.6447, 0.3322, 0.9959], ["Ti", "1a", 0.8502, 0.9989, 0.6634], ["Ti", "1a", 0.8572, 0.6645, 0.3303], ["Cl", "1a", 0.1079, 0.0328, 0.484], ["Cl", "1a", 0.1077, 0.1441, 0.7], ["Cl", "1a", 0.1091, 0.8176, 0.8087], ["Cl", "1a", 0.1146, 0.6912, 0.1525], ["Cl", "1a", 0.1153, 0.8169, 0.3577], ["Cl", "1a", 0.1165, 0.4848, 0.4802], ["Cl", "1a", 0.3999, 0.506, 0.833], ["Cl", "1a", 0.4005, 0.1677, 0.9835], ["Cl", "1a", 0.4008, 0.3239, 0.1692], ["Cl", "1a", 0.6071, 0.9754, 0.8428], ["Cl", "1a", 0.608, 0.8439, 0.6343], ["Cl", "1a", 0.609, 0.1814, 0.5091], ["Cl", "1a", 0.6152, 0.5207, 0.2862], ["Cl", "1a", 0.6146, 0.6279, 0.5135], ["Cl", "1a", 0.6158, 0.8503, 0.1843], ["Cl", "1a", 0.8998, 0.1598, 0.1578], ["Cl", "1a", 0.9002, 0.4937, 0.0071], ["Cl", "1a", 0.9007, 0.3407, 0.8264]], "relaxed_in": "r²SCAN+U+rVV10 (U = 1.4 eV on Ti)", "starting_structure": "a calculated one from the Materials Project", "slab": {"atoms": 120, "thickness_A": 20.6, "surface_cell": {"a": 12.64, "b": 13.51, "gamma": 62.1}}}, "values": {"mean_surface_energy_J_per_m2": null, "ionisation_energy_eV": null, "electron_affinity_eV": null}, "ground_state": {"method": "r²SCAN+U+rVV10", "program": "dft", "energy_above_hull_meV_per_atom": 10, "magnetic_order": "antiferromagnetic", "kind_of_order_is_decided_in_this_method": false}, "notes_on_the_results": {"notes": ["More than 3.5 Å below the face, neighbouring atoms move 1.3 Å against each other as the slab relaxes, so it may no longer be a piece of this crystal. So its figures are unreliable, and none is given as a value.", "In the slab, the orbitals that have a U started from the crystal's own filling. The free atoms were slightly shaken. Some or all of the outer Ti ions ended in another filling than the crystal's. The outer ions' other fillings weren't searched, and one may lie lower.", "The remaining notes are on the crystal's structure and ground state.", "The crystal's relaxation began in space group P6_3 with 30 atoms in the primitive cell, and didn't keep that symmetry.", "Started from a learned potential's guess instead, DFT relaxes the crystal into another form, with space group P1 and 25.73 Å³ per atom, which is 6 meV per atom lower.", "The crystal lies 10 meV per atom above another structure of this formula, one from our own calculations in space group Pnma."], "on_the_method": {"known_error": "None applies, since it gives no value."}}, "run_times": {"this_property": ["The learned potential PET-OMat, first guess at the structure, which DFT may not use (60 atoms): 15 s on 4 vCPUs (AMD EPYC).", "The learned potential PET-OMat, screening and relaxations of candidate slabs, 6 runs: from 11 s (at most 96 atoms) to 8.7 min (at most 200 atoms, 12 faces) on 16 vCPUs (Intel Xeon), summing to 15 min.", "r²SCAN+U+rVV10 single point, 15 runs (spin-polarised): from 63 s (60 atoms, 10 k-points) to 19 min (180 atoms, 4 k-points, cell with vacuum) on 16 vCPUs (AMD EPYC), summing to 83 min.", "r²SCAN+U+rVV10 single point, 3 runs (spin-polarised): from 6.6 min (60 atoms, 165 k-points) to 3.6 h (180 atoms, 15 k-points, cell with vacuum) on 32 vCPUs, summing to 4.0 h.", "r²SCAN+U+rVV10 relaxation in a fixed cell, 4 runs (spin-polarised): from 2.4 min (60 atoms, 10 k-points, 5 steps) to 10 min (120 atoms, 2 k-points, cell with vacuum, 5 steps) on 16 vCPUs, summing to 20 min.", "r²SCAN+U+rVV10 relaxation in a fixed cell, 5 runs (spin-polarised, cell with vacuum): from 6.5 min (180 atoms, 2 k-points, 5 steps) to 21 min (120 atoms, 4 k-points, 10 steps) on 32 vCPUs, summing to 74 min.", "r²SCAN+U+rVV10 single point with band energies, 2 runs (spin-polarised): 54 s (60 atoms, 8 k-points, bands at 1 k-point) and 13 min (180 atoms, 2 k-points, bands at 10 k-points, cell with vacuum) on 16 vCPUs (AMD EPYC).", "HSE06 single point with band energies (60 atoms, 4 k-points, bands at 2 k-points, spin-polarised): 4.1 min on 32 vCPUs (AMD EPYC).", "HSE06 single point, with its SCF unconverged, 2 runs (120 atoms, 1 k-point, spin-polarised, cell with vacuum): 8.9 to 18 min each on 32 vCPUs.", "Together these used 220 vCPU-hours.", "These runs were for 6 cuts of its faces together."]}}